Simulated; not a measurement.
{"formula": "NiPdSi2", "space_group": "P2_1/m", "property": "dilute substitutional solute", "of": {"solute": "P"}, "method": {"name": "r²SCAN supercell, relaxed in a fixed cell and corrected for its strain", "program": "dft", "known_error": "In pure non-magnetic metals, plain r²SCAN missed 22 measured heats of solution by 0.13 eV on average and up to 0.5, 32 changes of volume by 0.6 Å³ and up to 3.8, with transition metals' the worst, and 18 bindings with a vacancy by 0.07 eV and up to 0.2, and all three heats at saturation were 0.3 to 0.7 eV too high; no compound was checked."}, "notes": ["One atom of P took the place of one of Si or Ni or Pd in a supercell of 64 atoms that repeats every 10.4 Å, and the atoms were relaxed in the fixed cell. Each of four unlike sites was calculated.", "No site between the atoms was calculated. Each relaxation kept its starting symmetry, so a lower form with less would have been missed. Zero-point motion and the entropy of vibrations are left out.", "An element's sites are numbered in the order in which the structure lists them."], "caution": "The crystal's structure or ground state is in some doubt; see the notes after the results.", "values": {"replaces": "Si", "site": ["Si", "2e", 0.704, 0.25, 0.578], "heat_of_solution_from_its_element_eV": 0.16, "chemical_potential_of_the_replaced_atom_for_that_heat_from_its_element_eV": -0.09, "heat_of_solution_at_saturation_eV": 0.47, "change_of_volume_Å3_per_solute_atom": 0.4}, "structure": {"cell": {"a": 5.359, "b": 3.41, "c": 5.86, "beta": 90.45}, "sites": [["Ni", "2e", 0.0071, 0.25, 0.3098], ["Pd", "2e", 0.5031, 0.25, 0.1958], ["Si", "2e", 0.1587, 0.25, 0.9208], ["Si", "2e", 0.704, 0.25, 0.578]], "relaxed_in": "r²SCAN", "starting_structure": "an ordered model of a disordered alloy, made by putting other elements into a structure from the Materials Project or the Crystallography Open Database and relaxing it with the learned potential PET-OMat"}, "ground_state": {"method": "r²SCAN", "program": "dft", "energy_above_hull_meV_per_atom": 38, "magnetic_order": "none"}, "notes_on_the_results": {"notes": ["Its heat of solution on Si2 is 0.16 eV, counted from black P (space group Cmce; measured enthalpies usually start from red P or else from white P, which lies higher). That is for the growth of the host that favours the solute most, with a chemical potential, counted from the element at 0 K, of −0.09 eV for Si, in equilibrium with solid NiPdSi (structure by analogy). It would be 0.19 eV on Si1, 1.51 eV on Ni and 1.94 eV on Pd, in the growth that favours each. At saturation the heat on Si2 is 0.47 eV, with chemical potentials, counted from the elements at 0 K, of −0.31 eV for P and −0.09 eV for Si, in equilibrium with solid Pd₂Si from the Materials Project, solid NiPdSi (structure by analogy) and solid NiSi₃P₄ from the Materials Project. That heat depends on how stable solid NiPdSi really is, for which only a predicted structure was used. The higher that is, the less dissolves. The host lies 38 meV per atom above its competing phases, which set the chemical potentials. Its own atoms' are on average that much higher, and one element's may be several times that, which would shift the heats.", "Relaxing moves the nearest atoms: 3 Ni by 0.01 Å inwards on average; 3 Pd by 0.03 Å inwards on average. By the cell's stress and the host's bulk modulus, each atom of P would swell the crystal by 0.4 Å³, or 3% of a mean atom's volume. No moment was put on the solute.", "The remaining notes are on the crystal's structure and ground state.", "Another structure of this formula, one from the Materials Project in space group Pmc2_1, lies 9 meV per atom below the crystal."]}, "run_times": {"this_property": ["Choice of a supercell: 2 s on 16 vCPUs (AMD EPYC).", "r²SCAN single point, 11 runs: from 14 s (8 atoms, 1,440 k-points) to 3.5 min (64 atoms, 180 k-points) on 16 vCPUs (AMD EPYC), summing to 20 min.", "r²SCAN relaxation in a fixed cell, 8 runs (64 atoms, 3×3×3 k-mesh): from 60 s (4 steps) to 90 s (7 steps) on 16 vCPUs (AMD EPYC), summing to 9.7 min.", "Together these used 8.0 vCPU-hours.", "Its runs, timed or not, include those on the perfect crystal, but not any shared ones behind its elements' energies and its competing phases."]}}